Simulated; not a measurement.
{"material": "amorphous Ca₄₀Al₃₃Si₂₇ oxide", "nominal_atomic_percent": {"Al": 13.55, "Ca": 16.43, "O": 58.93, "Si": 11.09}, "how_its_cells_were_made": "The learned potential PET-MAD-S 1.6 cooled 6 melts of about 100 atoms (starting temperature 3300 to 4000 K) at 73 to 88 K/ps, with its pressure corrected to DFT's, to 45% of their starting temperature, and then to 300 K in a few ps. VASP, in r²SCAN+rVV10 without spin, then relaxed each glass's atoms and volume at 0 K. Springs kept the hot anions from pairing. So fast a quench leaves more disorder than a real glass has, and the composition may really crystallise or unmix.", "cells": 6, "density": {"method": "The volume that VASP's r²SCAN+rVV10 gave after the learned potential's quench.", "known_error": "It was 4% from the measured density (root mean square) in 45 oxide glasses and dense films.", "g_per_cm3": 2.89}, "thermal_conductivity": {"method": "Calculated by the harmonic theory of Allen and Feldman, in r²SCAN+rVV10 without spin, by our plane-wave PAW DFT code. That relaxed each cell's atoms again at its volume, to 0.003 eV/Å, and found its force constants by perturbation theory, at 500 eV and Γ. They were interpolated to 4×4×4 wavevectors, with the long-ranged forces of the Born charges. A mode's diffusivity sums its couplings to the others by the heat flux, and we gave that sum's delta function a Gaussian's standard deviation of 1.2 to 1.3 meV, which is four spacings of the lower half of the modes. The modes have Bose–Einstein statistics, and the structure is frozen at every temperature. Anharmonicity, the long free paths of sound waves, any electrons' heat and a film's interfaces are left out.", "known_error": "It usually reads low, and it failed its check on films. For about 55 bulk oxide glasses at room temperature, it gave a median 0.8 of the measured value, and 0.65 to 1.1 for eight in ten. About a quarter of those were measured as diffusivities, which we multiplied by our own heat capacities. For 19 oxide and nitride films the median was 0.8 too, but that range was 0.5 to 1.6, and it predicted the changes between one laboratory's films no better than assuming none. In–Zn and In–Ga–Zn oxides read 0.45 to 0.75, and no oxide of Hf or Zr could be checked. Other temperatures are nearly unchecked, and the cold values can be much lower still, as Si₃N₄'s was at 100 K.", "numerical_tests": "In tests on three to fourteen oxide cells each, other k-points, a higher cutoff or HSE06 moved the value at 300 K by under 2%. Twice the atoms moved Al₂O₃'s by 2%, and SiO₂'s by −1 ± 8%. VASP's force constants, with our own sum, agreed within 3% in two cells.", "cautions": ["Some of these results are doubtful; see the notes after them."], "at_300_k_w_per_m_k": 0.974, "its_standard_error_over_the_cells": 0.03, "by_cell_at_300_k_w_per_m_k": {"1": 0.965, "2": 1.02, "3": 0.879, "4": 1.07, "5": 0.944, "6": 0.967}, "thermal_diffusivity_at_300_k_mm2_per_s": 0.451, "by_temperature_w_per_m_k": {"100 K": 0.512, "150 K": 0.705, "200 K": 0.831, "250 K": 0.915, "300 K": 0.974, "400 K": 1.05, "500 K": 1.09, "600 K": 1.12}, "notes_on_the_results": {"cautions": ["In cell 4, some interpolated modes away from Γ are imaginary, and are left out.", "In cell 4, halving or doubling the Gaussian changes the value at 300 K by 15%.", "In cell 4, halving or doubling the Gaussian changes the value at 100 K by 28%."]}}, "minimum_thermal_conductivity": {"method": "Cahill and Pohl's formula, for comparison, with the speeds of sound from Voigt's averages of VASP's r²SCAN+rVV10 elastic constants. For those a learned potential proposed how the ions follow a strain.", "known_error": "For about 75 oxides and nitrides, the value at 300 K was a median 1.0 times the measured one, and 0.7 to 1.6 for eight in ten. Such cells' Young's moduli average about a fifth under the measured ones, so the speeds are probably a tenth low.", "longitudinal_and_transverse_speeds_km_per_s": [6.15, 3.23], "at_300_k_w_per_m_k": 1.1, "at_high_temperature_w_per_m_k": 1.3}, "thermodynamics": {"method": "Our harmonic sums over the same r²SCAN+rVV10 modes of our DFT code, at constant volume.", "known_error": "They weren't checked against measurements. They leave out anharmonicity, expansion, the glass transition and the configurational entropy.", "heat_capacity_j_per_g_k": {"100 K": 0.284, "150 K": 0.443, "200 K": 0.569, "250 K": 0.668, "300 K": 0.746, "400 K": 0.856, "500 K": 0.924, "600 K": 0.968}, "vibrational_entropy_at_300_k_j_per_k_and_mole_of_atoms": 16.7, "zero_point_energy_mev_per_atom": 83.8}, "vibrations": {"method": "Our sums over the same harmonic r²SCAN+rVV10 modes and Allen–Feldman diffusivities of our DFT code, with the cells pooled. A participation ratio is 1 where all atoms share a mode's energy equally.", "known_error": "They weren't checked against measurements. In four cells of various glasses, VASP's wavenumbers agreed within about 5 cm⁻¹ (root mean square). So small a cell describes the lowest band poorly, and overstates a localised mode's participation ratio.", "columns": ["per cent of the modes", "their mean diffusivity in mm²/s", "per cent of the conductivity at 300 K", "their mean participation ratio at Γ", "per cent of the infrared intensity at Γ, by the Born charges of every cell"], "by_wavenumber_per_cm": {"0 to 100": [5.9, 0.895, 16.9, 0.36, 1.1], "100 to 200": [15.9, 0.628, 31.0, 0.4, 4.2], "200 to 300": [16.5, 0.51, 24.3, 0.43, 8.0], "300 to 400": [14.0, 0.361, 13.1, 0.45, 9.5], "400 to 500": [11.6, 0.287, 7.5, 0.39, 11.2], "500 to 600": [7.8, 0.191, 2.8, 0.3, 6.7], "600 to 700": [6.5, 0.182, 1.8, 0.25, 7.4], "700 to 800": [5.2, 0.12, 0.8, 0.14, 9.9], "800 to 900": [5.9, 0.1, 0.5, 0.1, 15.1], "900 to 1000": [6.4, 0.167, 0.8, 0.13, 16.7], "1000 to 1100": [4.1, 0.176, 0.4, 0.09, 8.8], "1100 to 1200": [0.5, 0.081, 0.0, 0.03, 1.5]}}, "dielectric_response": {"method": "Perturbation theory in r²SCAN+rVV10 by our DFT code, on a shifted 2×2×2 mesh, with the ions' part from the harmonic modes at Γ. One soft mode can dominate that part in a cell, so these are medians over every cell.", "known_error": "These weren't themselves checked against measurements. In 356 oxide cells both constants were a median 2% above those of a method in VASP, whose static constant erred by about 25% against measured oxides. That one was 1.6 to 1.8 times too high for five of nine films with much La or Zr, and only 0.4 to 0.6 of the four highest measured constants, those of Nb₂O₅, SrTa₂O₆, LaLuO₃ and a bismuth borate.", "electronic_dielectric_constant": 2.74, "static_dielectric_constant": 9.21, "mean_born_charges_e": {"Al": 2.59, "Ca": 2.35, "O": -1.82, "Si": 2.99}}, "run_times": ["r²SCAN+rVV10 relaxation, perturbation theory with a field and Allen–Feldman sums in our DFT code, 6 runs (95 to 102 atoms): 338 to 557 s each on 16 vCPUs (AMD EPYC)."]}